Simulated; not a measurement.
{"title": "Ligand's removal by a reducing agent's fragment, on bare Pt(111): first SiMe₃F dissociates at its bond to F; and in this step the two parts join again and leave", "sort": "ligand's removal by a reducing agent's fragment", "process": "Steps of this sort occur in the reducing step of a metal's deposition. These molecules and this surface are one of many combinations that were calculated for comparison, and need not be a working process.", "equation": "F* + SiMe₃* → SiMe₃F", "notation": "A star marks what is bound to the surface. Me is methyl.", "surface": "bare Pt(111), carrying the product of SiMe₃F → SiMe₃* + F*. Its Si atom is bonded to one Pt of the face's own", "molecules": ["SiMe₃F, fluorotrimethylsilane"], "series": [{"series": "on several surfaces: first SiMe₃F dissociates at its bond to F; and in this step the two parts join again and leave", "what_changes": "the surface", "here": "bare Pt(111)"}, {"series": "on bare Pt(111): first SiMe₃L dissociates at its bond to L; and in this step the two parts join again and leave", "what_changes": "the ligand L", "here": "F"}, {"series": "on bare Pt(111): first a precursor of Si dissociates at its bond to F; and in this step the two parts join again and leave", "what_changes": "the rest of the precursor", "here": "SiMe₃F"}], "method": {"slab": "The slab was cut from the bulk crystal, with 4 atomic layers. The lowest 2 are held at the bulk's places. The cell has r²SCAN+rVV10's own lattice constants. For this record DFT relaxed all but the 32 held atoms of the slab's 78 (Pt₆₄SiC₃H₉F), in a periodic cell of 11.10 by 11.10 Å at 120° (1.07 nm²) that is 25 Å high.", "dft": "Plane-wave PAW DFT in our DFT code, with a cutoff of 570 eV (around which the plane waves fade out), a 3×3 mesh of k-points centred on Γ, Gaussian smearing of 0.2 eV and a dipole correction. Each gas is one molecule in a box, at the same cutoff. Structures were converged on r²SCAN+rVV10's own forces, to 0.03 eV/Å unless a doubt says otherwise, by our optimiser, in which a learned potential only chooses the next point. Each energy is then a single point with a search for lower electronic states, magnetic ones included. The values in rev-vdW-DF2 and RPBE are such single points on r²SCAN+rVV10's structures, and not those methods' own minima or saddles. RPBE has no dispersion term, so can put a state that dispersion binds, as it does a large adsorbed molecule, far too high.", "search": "Paths were searched with the potential PET-MAD (PET-MAD-S 1.6, learned from r²SCAN without spin), with D3(BJ) added. From 1 choice of reacting atoms it relaxed 199 poses with the bonds half made, tried to climb from 11 of them to saddles, and drove the bonds from 20 other starts, and found 20 paths, repeats included. A second learned potential made 128 further searches for saddles. 5 of the lowest paths were then tried in DFT. The record gives one that runs downhill from the gas if there is one, and otherwise the lowest, preferring those without side reactions. Each saddle has a negative curvature in DFT, and was followed down on both sides. A lower path, or another reaction altogether, may exist.", "zero_point_terms": "They are harmonic, from the vibrations of 16 atoms at and around the reacting bonds, with all the others held. Each is for r²SCAN+rVV10's own states, and needn't suit a method whose value is between others.", "warnings": "The optimiser's points go through the program's interface for dynamics, which can warn of a trajectory's energy whenever the search jumps to an unrelated structure. A real change of electronic state at a given structure shows against its single point, and is then listed as a doubt."}, "known_errors": ["This sort of step hasn't been checked against measurements. Where 17 of our saddles' energies from the gas were set against experiments, mostly for small molecules on silicon and metals, r²SCAN+rVV10 was off by 0.38 eV on average (70% of their mean size), and too low in 16. On the same structures the error was 0.30 eV (55%) in rev-vdW-DF2, 0.28 eV (51%) in RPBE.", "In 97 random steps of this kind, searched with one potential, a second search with twice the tries found a path more than 0.1 eV lower, or one with no barrier, in 16, where barriers averaged 0.9 eV. Three slower ones hadn't ended, and neither search can find a mechanism that wasn't among its routes.", "On our structures, mostly of non-metals, VASP's single points repeated 133 of r²SCAN+rVV10's barriers to 0.008 eV on average (1% of their mean size), and 159 reaction energies to 0.012 eV (1%). A finer k-mesh moved such values by under 0.01 eV on average (under 1%), and by 0.17 eV at most.", "Energies are electronic ones, extrapolated to no smearing, with no zero-point, thermal or entropy terms and no spin–orbit coupling. They hold for this slab and coverage, and the slab's size wasn't varied for this case."], "doubts": ["Some of these results are doubtful; see the notes after them."], "reacting_bonds": {"site_and_mechanism": "from neighbouring sites", "bonds_to_form": ["Si65–F78"], "bonds_free_to_break_or_stay": ["Si65–Pt60", "F78–Pt56"]}, "outcome": "One saddle was found on the path. The path's largest rise is from the path's end to the products apart.", "values": [{"quantity": "barrier", "definition": "The energy of the saddle less that of the surface before the step.", "eV": {"r²SCAN+rVV10": 0.49, "rev-vdW-DF2": 0.43, "RPBE": 0.47}, "agreement": "The slab's 2 methods with dispersion span 0.06 eV, or 12% of r²SCAN+rVV10's value.", "zero_point_term_to_add_eV": {"r²SCAN+rVV10": -0.03}}, {"quantity": "reverse barrier", "definition": "The energy of the saddle less that of the path's end.", "eV": {"r²SCAN+rVV10": 1.33, "rev-vdW-DF2": 1.36, "RPBE": 1.83}, "agreement": "The slab's 2 methods with dispersion span 0.03 eV, or 2% of r²SCAN+rVV10's value.", "zero_point_term_to_add_eV": {"r²SCAN+rVV10": -0.03}}, {"quantity": "largest rise", "definition": "Each method's own largest rise from one state to a later one, between the reactants and the products, among the states that it calculated. In r²SCAN+rVV10 it's from the path's end to the products apart.", "eV": {"r²SCAN+rVV10": 0.6, "rev-vdW-DF2": 0.43, "RPBE": 0.47}, "agreement": "The slab's 2 methods with dispersion span 0.17 eV, or 28% of r²SCAN+rVV10's value.", "zero_point_term_to_add_eV": {"r²SCAN+rVV10": 0.02}}, {"quantity": "reaction energy", "definition": "The energy of the products apart less that of the surface before the step. It's negative where the step releases energy. The surface after was relaxed from this path's end, and may not be in its lowest form.", "eV": {"r²SCAN+rVV10": -0.25, "rev-vdW-DF2": -0.52, "RPBE": -1.75}, "agreement": "The slab's 2 methods with dispersion agree on the sign, and span 0.27 eV, or 108% of r²SCAN+rVV10's value. RPBE, without dispersion, has the same sign as r²SCAN+rVV10.", "zero_point_term_to_add_eV": {"r²SCAN+rVV10": 0.02}}, {"quantity": "reaction energy before anything leaves", "definition": "The energy of the path's end less that of the surface before the step.", "eV": {"r²SCAN+rVV10": -0.84, "rev-vdW-DF2": -0.94, "RPBE": -1.37}, "agreement": "The slab's 2 methods with dispersion agree on the sign, and span 0.10 eV, or 12% of r²SCAN+rVV10's value. RPBE, without dispersion, has the same sign as r²SCAN+rVV10.", "zero_point_term_to_add_eV": {"r²SCAN+rVV10": 0.0}}, {"quantity": "desorption energy of what leaves", "definition": "The energy of the products apart less that of the path's end. It includes the surface's relaxation afterwards, and no barrier to it was searched for.", "eV": {"r²SCAN+rVV10": 0.6, "rev-vdW-DF2": 0.41, "RPBE": -0.38}, "agreement": "The slab's 2 methods with dispersion agree on the sign, and span 0.19 eV, or 32% of r²SCAN+rVV10's value. RPBE, without dispersion, has the opposite sign to r²SCAN+rVV10.", "zero_point_term_to_add_eV": {"r²SCAN+rVV10": 0.02}}], "rate_constants": {"about": "log₁₀ of rates in s⁻¹ over one saddle at one site, by harmonic transition-state theory. Each takes its method's energies, and r²SCAN+rVV10's quantum vibrations of the atoms that the zero-point terms cover, with those under 50 cm⁻¹ raised to that. The spread is that of the methods with dispersion. It isn't the whole error, since tunnelling, other paths, anharmonic motion and the other atoms' entropy are left out. None is given where a barrier is too low for the theory, or from a molecule that the method binds by under 3kT. They haven't been checked against measurements, and aren't rates of growth or etching.", "tables": [{"of": "From the surface before the step over the saddle. Another stretch of the step rises by more than this barrier, so the whole step can be slower.", "rates": [{"celsius": 100, "log10_per_second": {"r²SCAN+rVV10": 6.8, "rev-vdW-DF2": 7.6, "RPBE": 7.0}, "spread_in_decades": 0.8}, {"celsius": 200, "log10_per_second": {"r²SCAN+rVV10": 8.1, "rev-vdW-DF2": 8.7, "RPBE": 8.3}, "spread_in_decades": 0.6}, {"celsius": 300, "log10_per_second": {"r²SCAN+rVV10": 9.0, "rev-vdW-DF2": 9.5, "RPBE": 9.2}, "spread_in_decades": 0.5}, {"celsius": 400, "log10_per_second": {"r²SCAN+rVV10": 9.6, "rev-vdW-DF2": 10.0, "RPBE": 9.8}, "spread_in_decades": 0.4}]}, {"of": "Backwards from the path's end over the saddle. The molecule can desorb instead, so this doesn't rank gases by how readily they react.", "rates": [{"celsius": 100, "log10_per_second": {"r²SCAN+rVV10": -5.5, "rev-vdW-DF2": -6.0, "RPBE": null}, "spread_in_decades": 0.5}, {"celsius": 200, "log10_per_second": {"r²SCAN+rVV10": -1.8, "rev-vdW-DF2": -2.1, "RPBE": null}, "spread_in_decades": 0.3}, {"celsius": 300, "log10_per_second": {"r²SCAN+rVV10": 0.7, "rev-vdW-DF2": 0.4, "RPBE": null}, "spread_in_decades": 0.3}, {"celsius": 400, "log10_per_second": {"r²SCAN+rVV10": 2.4, "rev-vdW-DF2": 2.1, "RPBE": null}, "spread_in_decades": 0.3}]}]}, "notes": ["Where two minima follow each other on the path, the saddle between them wasn't located. They can differ in conformation or in bonding.", "A separate search over sites and conformers found no product of this equation alone that lies more than 0.05 eV below this path's."], "states": {"about": "All of these are r²SCAN+rVV10's, unless a key names another method. An atom's number is its place in the cell, and a bonded neighbour is any atom within about 1.3 times the sum of the covalent radii, which at a saddle can be a mere contact. Energies count from the surface before the step, with any arriving gas far away. An imaginary wavenumber is from DFT's curvature along a direction that the optimiser's model gave, so its size is a lower limit. Where a molecule has no bound empty level, its LUMO is a state of its box. A d band's centre is taken from 10 eV below the Fermi level to 5 eV above. The dipole is the whole cell's, and is positive where its positive end is on top.", "in_order": [{"state": "the surface before the step", "is": "a minimum", "energy_eV": 0.0, "lengths_Å": {"Si65–F78": 3.32, "Si65–Pt60": 2.37, "F78–Pt56": 1.97}, "bonded_neighbours_Å": {"Pt56": "F78 1.97, 9 Pt at 2.77 to 2.83", "Pt60": "Si65 2.37, 9 Pt at 2.75 to 2.91", "Si65": "C66 1.87, C70 1.87, C74 1.88, Pt60 2.37", "F78": "Pt56 1.97"}, "bader_charges_e": {"Pt56": 0.3, "Pt60": -0.5, "Si65": 2.78, "F78": -0.6}, "work_function_eV": 5.5, "d_band_centres_from_the_fermi_level_eV": {"Pt56": -2.76, "Pt60": -2.74}, "dipole_e_Å": 0.19}, {"state": "the path's start", "is": "a minimum", "energy_eV": 0.0, "lengths_Å": {"Si65–F78": 3.31, "Si65–Pt60": 2.37, "F78–Pt56": 1.97}}, {"state": "intermediate 1", "is": "a minimum", "energy_eV": 0.0, "lengths_Å": {"Si65–F78": 3.32, "Si65–Pt60": 2.37, "F78–Pt56": 1.97}}, {"state": "the saddle", "is": "a saddle", "energy_eV": 0.49, "lengths_Å": {"Si65–F78": 2.0, "Si65–Pt60": 2.51, "F78–Pt56": 2.07}, "angles_deg": {"Pt60–Si65–F78": 84, "Pt56–F78–Si65": 118}, "imaginary_wavenumber_per_cm": 152, "bonded_neighbours_Å": {"Pt56": "F78 2.07, 9 Pt at 2.73 to 2.84", "Pt60": "Si65 2.51, 9 Pt at 2.79 to 2.93", "Si65": "C66 1.88, C74 1.88, C70 1.93, F78 2.00, Pt60 2.51", "F78": "Si65 2.00, Pt56 2.07"}, "bader_charges_e": {"Pt56": 0.22, "Pt60": -0.34, "Si65": 2.79, "F78": -0.72}, "work_function_eV": 5.48, "dipole_e_Å": 0.2}, {"state": "the path's end", "is": "a minimum", "energy_eV": -0.84, "lengths_Å": {"Si65–F78": 1.63, "Si65–Pt60": 4.2, "F78–Pt56": 2.71}, "bonded_neighbours_Å": {"Pt56": "9 Pt at 2.78 to 2.79", "Pt60": "9 Pt at 2.77 to 2.79", "Si65": "F78 1.63, C74 1.86, C66 1.86, C70 1.86", "F78": "Si65 1.63"}, "bader_charges_e": {"Pt56": 0.03, "Pt60": -0.06, "Si65": 3.06, "F78": -0.88}, "work_function_eV": 5.06, "dipole_e_Å": 0.45}, {"state": "the surface after the step", "is": "a minimum", "bonded_neighbours_Å": {"Pt56": "9 Pt at 2.78 to 2.79", "Pt60": "9 Pt at 2.78 to 2.79"}, "bader_charges_e": {"Pt56": -0.05, "Pt60": -0.05}, "work_function_eV": 5.82, "dipole_e_Å": 0.0}, {"state": "the leaving gas", "is": "a molecule of SiC₃H₉F", "lengths_Å": {"Si65–F78": 1.61}, "bonded_neighbours_Å": {"Si65": "F78 1.61, C70 1.86, C66 1.86, C74 1.86", "F78": "Si65 1.61"}, "bader_charges_e": {"Si65": 3.06, "F78": -0.88}, "homo_lumo_gap_eV": {"r²SCAN+rVV10": 7.31}}]}, "structures": {"about": "Positions in Å of the reacting groups and the atoms that hold them, with the vacuum along +z. The slab is periodic in its plane, so two bonded atoms may be printed a cell apart. The minima and saddles are r²SCAN+rVV10's.", "the path's start": "Pt56 4.18 4.01 12.86; Pt60 6.99 4.00 12.99; Si65 7.20 4.01 15.35; C66 6.41 2.44 16.00; H67 6.97 1.55 15.69; H68 5.37 2.35 15.69; H69 6.43 2.48 17.10; C70 9.00 4.03 15.89; H71 9.02 4.01 16.98; H72 9.56 3.16 15.53; H73 9.52 4.94 15.56; C74 6.37 5.55 16.01; H75 6.89 6.45 15.68; H76 6.41 5.52 17.10; H77 5.32 5.60 15.70; F78 3.93 3.97 14.81", "the saddle": "Pt56 4.09 4.02 12.80; Pt60 6.88 4.00 12.97; Si65 6.39 4.01 15.43; C66 5.99 2.37 16.27; H67 6.15 1.55 15.56; H68 4.97 2.32 16.62; H69 6.68 2.21 17.10; C70 8.30 4.07 15.70; H71 8.38 4.10 16.80; H72 8.84 3.18 15.35; H73 8.78 4.97 15.31; C74 5.87 5.62 16.23; H75 5.60 6.36 15.46; H76 6.68 6.06 16.82; H77 4.99 5.49 16.86; F78 4.48 3.95 14.84", "the path's end": "Pt56 4.16 4.01 12.79; Pt60 6.95 4.00 12.79; Si65 5.14 4.56 16.54; C66 4.50 4.13 18.23; H67 4.46 3.05 18.37; H68 3.49 4.52 18.37; H69 5.13 4.55 19.01; C70 6.81 3.80 16.22; H71 7.53 4.07 17.00; H72 6.75 2.71 16.16; H73 7.22 4.16 15.26; C74 5.13 6.39 16.22; H75 5.58 6.61 15.25; H76 5.70 6.93 16.98; H77 4.11 6.78 16.21; F78 4.10 3.88 15.49"}, "notes_on_the_results": {"doubts": ["The program warned of the electronic state or energy of the surface before the step (unconfirmed nonmagnetic state).", "The program warned of the electronic state or energy of the path's start (unconfirmed nonmagnetic state).", "The program warned of the electronic state or energy of intermediate 1 (unconfirmed nonmagnetic state).", "The program warned of the electronic state or energy of the saddle (unconfirmed nonmagnetic state).", "The program warned of the electronic state or energy of the path's end (unconfirmed nonmagnetic state).", "The program warned of the electronic state or energy of the surface after the step (unconfirmed nonmagnetic state)."]}, "run_times": ["search for the lowest product with the learned potential PET-MAD and D3(BJ), 2 runs (78 atoms): 133 to 489 s each on 16 vCPUs (AMD EPYC).", "first guesses at the step's saddles with the learned potential PET-MAD and D3(BJ), 2 runs (78 atoms): 285 to 304 s each on 16 vCPUs (AMD EPYC).", "relaxations with a learned potential, and not DFT, 2 runs (64 to 78 atoms): 2 to 56 s each on one shared H100.", "checks of the proposed structures with the learned potential PET-MAD and D3(BJ), 3 runs (78 atoms): 16 to 95 s each on 8 vCPUs (AMD EPYC, Intel Xeon).", "r²SCAN+rVV10 relaxation in our DFT code, with the learned potential PET-MAD choosing the steps, 8 runs (64 to 78 atoms): 84 to 502 s each on 16 vCPUs (AMD EPYC, Intel Xeon).", "r²SCAN+rVV10 single point in our DFT code, with a search for lower electronic states, 12 runs (64 to 78 atoms): 1,506 to 5,812 s each on 16 vCPUs (AMD EPYC, Intel Xeon).", "r²SCAN+rVV10 relaxation of a molecule in our DFT code, with the learned potential PET-MAD choosing the steps, 3 runs (14 atoms): 33 to 50 s each on 8 vCPUs (AMD EPYC, Intel Xeon).", "r²SCAN+rVV10 single point of a molecule in our DFT code, with a search for lower electronic states, 3 runs (14 atoms): 42 to 61 s each on 8 vCPUs (AMD EPYC, Intel Xeon).", "search for the step's paths with the learned potential PET-MAD and D3(BJ) (78 atoms): 970 s on 16 vCPUs (Intel Xeon).", "searches for saddles and their ends with a learned potential, and not DFT, 3 runs (78 atoms): 9 to 90 s each on one shared H100.", "turning groups about their bonds, with no energies: 3 s on 4 vCPUs (AMD EPYC).", "r²SCAN+rVV10 search for saddles and their ends in our DFT code, with the learned potential PET-MAD choosing the steps (78 atoms): 15,946 s on 16 vCPUs (Intel Xeon).", "rev-vdW-DF2 single point of a molecule in our DFT code, with a search for lower electronic states (14 atoms): 31 s on 8 vCPUs (AMD EPYC).", "RPBE single point of a molecule in our DFT code, with a search for lower electronic states (14 atoms): 21 s on 8 vCPUs (AMD EPYC).", "rev-vdW-DF2 single point in our DFT code, with a search for lower electronic states (78 atoms): 1,217 s on 16 vCPUs (Intel Xeon).", "RPBE single point in our DFT code, with a search for lower electronic states (78 atoms): 852 s on 16 vCPUs (Intel Xeon).", "rev-vdW-DF2 single points on 3 structures in our DFT code, with a search for lower electronic states (78 atoms): 1,134 s on 16 vCPUs (AMD EPYC).", "RPBE single points on 3 structures in our DFT code, with a search for lower electronic states (78 atoms): 3,488 s on 16 vCPUs (Intel Xeon).", "r²SCAN+rVV10 force constants by finite differences in our DFT code, 4 runs (64 to 78 atoms): 906 to 9,888 s each on 16 vCPUs (Intel Xeon, Intel Xeon Platinum 8488C).", "r²SCAN+rVV10 force constants by finite differences in our DFT code (14 atoms): 381 s on 8 vCPUs (AMD EPYC)."]}